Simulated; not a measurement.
{"formula": "K3Cu3P2", "space_group": "R-3m", "property": "relaxed structure and formation energy", "method": {"name": "r²SCAN", "program": "dft", "known_error": "On compounds other than oxides and halides in our tests, it missed measured formation enthalpies by 0.06 eV per atom and volumes by 1.6% on average. Its competing phases and elements may have used one too. Put on one zero, their energies agreed within 0.13 meV per atom in nine of ten, but about one magnetic run in fifty ended in another state."}, "notes": ["A learned potential took the relaxation's first steps, and DFT finished it. No distortion of lower symmetry was looked for, except any that an order of spins or orbitals brings, so the crystal may be unstable against one.", "The hull is built from a list of measured and predicted phases of these elements, in the same method. Most of those were relaxed by a learned potential and then loosely by DFT, which in a few left the potential's cell as it was.", "In our tests the cohesive energies of 22 transition metals missed by 0.4 eV per atom on average, and a compound carries its elements' errors in proportion.", "A label such as K1 counts that element's sites, in the structure's order.", "The formation energy is relative to bcc K, fcc Cu and black P (measured enthalpies usually start from red P or else from white P, which lies higher).", "Our list of phases has no other structure of this formula, so none was compared.", "The gap in r²SCAN is typically 20 to 30% too narrow, by our tests."], "values": {"formation_energy_eV_per_atom": -0.418, "energy_above_hull_meV_per_atom": 0, "cohesive_energy_eV_per_atom": 3.04, "band_gap_eV": 1.45, "gap_is_direct": false, "least_direct_gap_eV": 1.55, "density_g_per_cm3": 3.32, "volume_Å3_per_atom": 23.13, "magnetic_order": "none", "dimensions_of_bonding": 3, "is_polar": false, "nearest_neighbours_Å": {"Cu–P": 2.23, "K–P": 3.29, "K–K": 3.6}, "neighbours": {"K1": "6 K at 3.60 Å, 6 Cu at 3.70 Å and 6 P at 3.74 Å [KP₆ octahedron, angles 81 to 99°]", "K2": "4 P at 3.29 Å, 6 Cu at 3.37 Å and 4 K (3 at 3.60 and 1 at 3.65 Å)", "Cu": "2 P at 2.23 Å (180° apart), 4 Cu at 2.84 Å and 6 K (4 at 3.37 and 2 at 3.70 Å)", "P": "3 Cu at 2.23 Å and 7 K (4 at 3.29 and 3 at 3.74 Å)"}, "lowest_mixture_of_other_formulas": [{"formula": "KCu2P", "space_group": "Cmcm", "share_of_atoms": 0.5, "formation_energy_eV_per_atom": -0.319, "structure_is_from": "our own calculations"}, {"formula": "K2CuP", "space_group": "Cmcm", "share_of_atoms": 0.5, "formation_energy_eV_per_atom": -0.439, "structure_is_from": "the Materials Project"}], "energy_above_that_mixture_meV_per_atom": -39}, "measured": ["Measured at an unlisted temperature: a = 5.720 Å and c = 19.930 Å (Zeitschrift für Naturforschung B 33, 590, 1978; COD 7221376). The relaxed volume is 1.7% smaller. In the measured cell, the relaxed fractional coordinates put every atom within 0.02 Å of its measured place.", "Measured: volume 23.53 Å³/atom (diffraction)."], "structure": {"cell": {"a": 5.674, "c": 19.913}, "sites": [["K", "3a", 0, 0, 0], ["K", "6c", 0, 0, 0.4084], ["Cu", "9d", 0.5, 0, 0.5], ["P", "6c", 0, 0, 0.243]], "relaxed_in": "r²SCAN", "before_relaxation": {"source": "a measured one from the Crystallography Open Database", "space_group": "R-3m", "cell": {"a": 5.72, "c": 19.93}, "sites": [["K", "3a", 0, 0, 0], ["K", "6c", 0, 0, 0.4075], ["Cu", "9d", 0.5, 0, 0.5], ["P", "6c", 0, 0, 0.2434]]}}, "notes_on_the_results": {"notes": ["The relaxed crystal is itself among the listed phases, one from the Materials Project, and the Materials Project or the COD lists a sample in its space group.", "No moments survive from a start with parallel spins.", "The band gap is indirect, from the zone-boundary point k = (0, 0, 1.5) to the zone-boundary point k = (0, 0.5, 1). The least direct gap lies at the zone-boundary point k = (0, 0.5, 1). Here k is in the reciprocal axes of the conventional cell."]}, "run_times": {"relaxation_and_ground_state": ["r²SCAN single point, 2 runs (8 atoms): 9 s (245 k-points) and 12 s (4×4×4 k-mesh, spin-polarised) on 4 vCPUs (AMD EPYC).", "r²SCAN relaxation (8 atoms, 4×4×4 k-mesh, 5 steps): 9 s on 4 vCPUs (AMD EPYC).", "r²SCAN single point with band energies, 2 runs (8 atoms, 4×4×4 k-mesh): 7 s (bands at 16 k-points) and 11 s (bands at 51 k-points) on 4 vCPUs (AMD EPYC).", "Together these used 3.2 vCPU-minutes."]}}